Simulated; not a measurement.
{"material": "amorphous Al₀.₈Sc₀.₂O₁.₀₉N₀.₂₇ on GaN", "family": "amorphous insulators on GaN and silicon carbide", "design": {"channel": "GaN", "host": "Al", "guest": "Sc", "share": 0.2, "nitrogen": 0.2}, "what": "one cell of amorphous Al₀.₈Sc₀.₂O₁.₀₉N₀.₂₇", "formula": "Al44Sc11N15O60", "method": "Quenched from the melt with the learned potential PET-MAD, which also gave the vibrations, and relaxed with its cell in r²SCAN (our DFT code). The gap with vibrations is from one snapshot, so its difference from the gap at rest is noisy. A gap is at Γ. It passes over one filled level for every 20 anions, and up to as many empty ones that are spread over fewer than ten atoms. The optical permittivity is from r²SCAN in VASP.", "check_against_measurements": {"summary": "Barriers for holes were compared with 18 photoemission values from three groups, mostly of simple oxides on GaN. A change of insulator within one group's values was 0.63 eV off, against 1.03 eV for predicting no change, but among the metal oxides alone it was hardly better than predicting no change. Barriers for electrons failed the same check (1.6 eV off, no better than no change), and oxynitrides, the interface's own dipole and the other properties are unchecked.", "properties": {"barrier for holes": {"bar": "missed, with an error in a change of 0.63 eV, where 0.5 was allowed and predicting no change gives 1.03", "least_change_taken_as_resolved": "0.65 eV"}}, "failed": {"barrier for electrons": "an error in a change of 1.63 eV, against a bar of 0.50 and 1.60 for predicting no change"}}, "known_limit": "Against 12 measured cases on GaN and SiC, ten of this method's conduction edges were within about 0.8 eV, as often high as low. MgO's was about 3 eV too low, and that of an oxide of Al and Ti 1.5 eV too high. So a change in the barrier for electrons between insulators was no better than predicting none.", "caveats": ["By our own rule, a cell is partly crystallised if its cations' strongest Bragg peak is over half a perfect crystal's. Glassy ones have 0.15 to 0.4 of it, and some lie between.", "The hybrid's gaps of these glasses can miss those of real films by about 2 eV either way. Silica's is 9.9 eV against a measured 8.9 (Afanas'ev and Stesmans, 2000), and MgO's barriers on GaN are 2.3 eV for holes and 0.1 for electrons, against a measured 1.2 and 2.8 (Supardan and colleagues, 2019)."], "quench_ps": 13.8, "partly_crystallised": false, "gap_ev": {"r2scan": 3.674, "hse06": 4.619, "dielectric_dependent_pbe0": 5.87, "dielectric_dependent_pbe0_with_vibrations": 5.651}, "cations": {"Al": {"anions_around": 4.295, "median_bond_angstrom": 1.816}, "Sc": {"anions_around": 5.636, "median_bond_angstrom": 2.146}}, "largest_force_left_ev_angstrom": 0.072, "structure_from_learned_potential": {"lattice_angstrom": [[11.651, 0.0, 0.0], [0.0, 11.651, 0.0], [0.0, 0.0, 11.651]], "sites_fractional": [["O", 0.7854, 0.971, 0.3442], ["O", 0.5669, 0.8585, 0.052], ["O", 0.8972, 0.7003, 0.8443], ["O", 0.6737, 0.0955, 0.0762], ["Al", 0.7077, 0.4814, 0.4811], ["O", 0.4061, 0.0854, 0.6771], ["O", 0.8518, 0.8332, 0.0965], ["Sc", 0.8587, 0.7941, 0.2689], ["O", 0.2101, 0.4952, 0.646], ["Al", 0.1023, 0.8277, 0.6748], ["Sc", 0.0465, 0.1929, 0.9229], ["Sc", 0.4837, 0.0754, 0.061], ["Sc", 0.8392, 0.4084, 0.9583], ["Al", 0.6288, 0.5762, 0.9226], ["Al", 0.8907, 0.8094, 0.7469], ["Al", 0.2342, 0.6459, 0.6466], ["N", 0.584, 0.588, 0.4731], ["O", 0.1724, 0.7509, 0.5456], ["Al", 0.7919, 0.4741, 0.6951], ["Al", 0.5252, 0.8415, 0.2099], ["O", 0.3325, 0.5576, 0.4329], ["O", 0.9544, 0.7613, 0.6176], ["O", 0.6851, 0.3812, 0.5922], ["O", 0.1778, 0.1114, 0.5495], ["Al", 0.935, 0.5153, 0.3195], ["Al", 0.803, 0.3288, 0.2594], ["O", 0.3918, 0.6628, 0.646], ["Sc", 0.9236, 0.6715, 0.0254], ["O", 0.0847, 0.7502, 0.9922], ["O", 0.3244, 0.1517, 0.0854], ["O", 0.0902, 0.3452, 0.8365], ["Al", 0.4058, 0.0125, 0.3217], ["O", 0.5479, 0.4754, 0.0106], ["O", 0.4544, 0.3769, 0.3505], ["Sc", 0.7059, 0.0945, 0.2439], ["Al", 0.1514, 0.9137, 0.2873], ["O", 0.2236, 0.315, 0.4294], ["Al", 0.6357, 0.8985, 0.7077], ["N", 0.4277, 0.4111, 0.5885], ["O", 0.528, 0.2064, 0.4897], ["Al", 0.1935, 0.0797, 0.0861], ["Al", 0.344, 0.2628, 0.986], ["O", 0.0965, 0.1932, 0.1119], ["O", 0.9528, 0.0327, 0.5573], ["N", 0.7333, 0.6381, 0.0239], ["O", 0.8284, 0.335, 0.761], ["Al", 0.7063, 0.7845, 0.0711], ["O", 0.6692, 0.7703, 0.2212], ["Al", 0.9802, 0.3247, 0.7281], ["N", 0.4998, 0.6554, 0.8868], ["N", 0.0171, 0.8604, 0.3548], ["O", 0.0044, 0.9092, 0.7791], ["Al", 0.2771, 0.8256, 0.1455], ["O", 0.7987, 0.4447, 0.3671], ["Al", 0.5467, 0.3169, 0.599], ["O", 0.3934, 0.0069, 0.4776], ["O", 0.9084, 0.0336, 0.9568], ["Al", 0.7927, 0.1408, 0.9833], ["N", 0.4983, 0.872, 0.7905], ["N", 0.1322, 0.6961, 0.7595], ["Al", 0.0047, 0.5946, 0.8069], ["Al", 0.4573, 0.7953, 0.9477], ["Sc", 0.9433, 0.0196, 0.399], ["O", 0.9696, 0.5237, 0.943], ["O", 0.7168, 0.5057, 0.8233], ["O", 0.0482, 0.1545, 0.3455], ["O", 0.3962, 0.9271, 0.1874], ["Al", 0.3416, 0.648, 0.3057], ["Al", 0.1068, 0.7271, 0.4059], ["O", 0.8582, 0.1819, 0.2196], ["N", 0.1601, 0.9342, 0.1326], ["Al", 0.2919, 0.0248, 0.5908], ["Al", 0.4471, 0.5593, 0.5445], ["N", 0.0276, 0.5803, 0.4363], ["O", 0.6187, 0.5499, 0.2456], ["O", 0.3779, 0.5431, 0.198], ["Al", 0.185, 0.1673, 0.406], ["Sc", 0.0434, 0.9225, 0.9825], ["O", 0.5664, 0.238, 0.7331], ["Al", 0.6828, 0.6841, 0.5525], ["Al", 0.7057, 0.2502, 0.7964], ["Al", 0.5343, 0.2512, 0.3273], ["N", 0.9844, 0.1562, 0.7606], ["O", 0.0268, 0.2887, 0.5833], ["O", 0.3042, 0.8335, 0.8979], ["O", 0.9, 0.2543, 0.9924], ["Sc", 0.1022, 0.4328, 0.5338], ["O", 0.7085, 0.7709, 0.4299], ["O", 0.5428, 0.3242, 0.1737], ["O", 0.3054, 0.4019, 0.9995], ["Al", 0.3483, 0.397, 0.4544], ["Al", 0.0381, 0.138, 0.6177], ["O", 0.2608, 0.5807, 0.8991], ["Al", 0.4426, 0.1721, 0.8063], ["Al", 0.4957, 0.7204, 0.7452], ["O", 0.3701, 0.7341, 0.0714], ["N", 0.2268, 0.7595, 0.2912], ["O", 0.5637, 0.9448, 0.3229], ["Al", 0.8859, 0.0342, 0.797], ["O", 0.2398, 0.9252, 0.6904], ["Al", 0.5107, 0.0707, 0.5569], ["N", 0.9674, 0.497, 0.6849], ["O", 0.6322, 0.7432, 0.676], ["N", 0.6277, 0.9742, 0.571], ["O", 0.753, 0.1144, 0.8329], ["O", 0.32, 0.2577, 0.8326], ["O", 0.4707, 0.7321, 0.3056], ["O", 0.4136, 0.0492, 0.8983], ["O", 0.9656, 0.3731, 0.2608], ["Al", 0.9416, 0.6142, 0.5713], ["Al", 0.668, 0.9193, 0.4332], ["Al", 0.2009, 0.7182, 0.8975], ["O", 0.2451, 0.0437, 0.3288], ["Al", 0.0033, 0.231, 0.2201], ["N", 0.7914, 0.5801, 0.5729], ["O", 0.6983, 0.2945, 0.9415], ["O", 0.6858, 0.2465, 0.3231], ["O", 0.7824, 0.9111, 0.7566], ["O", 0.4852, 0.1273, 0.2579], ["N", 0.8818, 0.6242, 0.2181], ["O", 0.4929, 0.231, 0.9668], ["O", 0.7692, 0.4091, 0.1286], ["Al", 0.7456, 0.5578, 0.1601], ["Al", 0.4975, 0.4576, 0.2273], ["O", 0.1486, 0.0533, 0.9413], ["Sc", 0.2415, 0.4188, 0.8253], ["Al", 0.5871, 0.3329, 0.0323], ["Al", 0.3566, 0.9412, 0.8021], ["Al", 0.607, 0.6732, 0.338], ["Sc", 0.3859, 0.5583, 0.0152]]}, "structure_after_r2scan": {"lattice_angstrom": [[11.565, -0.335, 0.218], [-0.335, 11.788, 0.022], [0.218, 0.022, 11.518]], "sites_fractional": [["O", 0.7917, 0.9762, 0.3398], ["O", 0.579, 0.8495, 0.0491], ["O", 0.8971, 0.6952, 0.8415], ["O", 0.6652, 0.0971, 0.0815], ["Al", 0.7043, 0.4861, 0.4782], ["O", 0.4042, 0.0796, 0.684], ["O", 0.8662, 0.8323, 0.0883], ["Sc", 0.8639, 0.794, 0.2666], ["O", 0.2076, 0.4981, 0.6404], ["Al", 0.1065, 0.8234, 0.6789], ["Sc", 0.0466, 0.1942, 0.9219], ["Sc", 0.4748, 0.0858, 0.0699], ["Sc", 0.8389, 0.4043, 0.9551], ["Al", 0.6327, 0.5766, 0.9213], ["Al", 0.8903, 0.8077, 0.7486], ["Al", 0.2349, 0.6478, 0.6426], ["N", 0.5859, 0.5904, 0.4736], ["O", 0.1779, 0.7506, 0.5438], ["Al", 0.7898, 0.4692, 0.69], ["Al", 0.5317, 0.8438, 0.2067], ["O", 0.3342, 0.5552, 0.4351], ["O", 0.9603, 0.7619, 0.6188], ["O", 0.6806, 0.3848, 0.5901], ["O", 0.1784, 0.1088, 0.5522], ["Al", 0.9376, 0.5188, 0.3161], ["Al", 0.8044, 0.3311, 0.2574], ["O", 0.3932, 0.665, 0.6465], ["Sc", 0.928, 0.6681, 0.0239], ["O", 0.0867, 0.7508, 0.993], ["O", 0.3172, 0.1574, 0.0936], ["O", 0.0891, 0.3493, 0.8295], ["Al", 0.4058, 0.0078, 0.325], ["O", 0.5457, 0.4764, 0.0145], ["O", 0.4599, 0.38, 0.3567], ["Sc", 0.7028, 0.0965, 0.2489], ["Al", 0.1549, 0.9111, 0.2868], ["O", 0.2257, 0.3114, 0.4271], ["Al", 0.6402, 0.9038, 0.7051], ["N", 0.4227, 0.4122, 0.5974], ["O", 0.5204, 0.209, 0.4941], ["Al", 0.1855, 0.0792, 0.086], ["Al", 0.3348, 0.2668, 0.9897], ["O", 0.0926, 0.1926, 0.1109], ["O", 0.9455, 0.0317, 0.5634], ["N", 0.7359, 0.6379, 0.0248], ["O", 0.8242, 0.3301, 0.7533], ["Al", 0.7154, 0.7828, 0.0686], ["O", 0.6769, 0.7753, 0.221], ["Al", 0.9774, 0.3204, 0.726], ["N", 0.5067, 0.655, 0.8859], ["N", 0.0186, 0.8564, 0.3597], ["O", 0.0077, 0.9049, 0.7858], ["Al", 0.2781, 0.8261, 0.1385], ["O", 0.7966, 0.448, 0.3628], ["Al", 0.5395, 0.3187, 0.6033], ["O", 0.3943, 0.0023, 0.4816], ["O", 0.8996, 0.0336, 0.9578], ["Al", 0.7875, 0.1384, 0.9837], ["N", 0.5025, 0.8718, 0.7924], ["N", 0.1335, 0.6923, 0.7594], ["Al", 0.0025, 0.5926, 0.8013], ["Al", 0.4654, 0.7945, 0.9477], ["Sc", 0.9478, 0.0126, 0.4035], ["O", 0.9707, 0.5235, 0.9401], ["O", 0.7183, 0.4996, 0.8242], ["O", 0.0504, 0.1542, 0.3466], ["O", 0.4034, 0.9284, 0.1842], ["Al", 0.3412, 0.6474, 0.304], ["Al", 0.1101, 0.7276, 0.4055], ["O", 0.8571, 0.1889, 0.2187], ["N", 0.1629, 0.9318, 0.1309], ["Al", 0.2888, 0.0237, 0.5949], ["Al", 0.4461, 0.5599, 0.5481], ["N", 0.0298, 0.5823, 0.4326], ["O", 0.617, 0.5525, 0.2454], ["O", 0.3764, 0.5397, 0.1997], ["Al", 0.1883, 0.1648, 0.4055], ["Sc", 0.0341, 0.9185, 0.9799], ["O", 0.5617, 0.2372, 0.7354], ["Al", 0.6888, 0.6859, 0.5506], ["Al", 0.7008, 0.2429, 0.7968], ["Al", 0.5313, 0.2547, 0.3277], ["N", 0.9819, 0.1571, 0.762], ["O", 0.0266, 0.2869, 0.5797], ["O", 0.308, 0.8289, 0.9031], ["O", 0.897, 0.2543, 0.9872], ["Sc", 0.0967, 0.4375, 0.5302], ["O", 0.7137, 0.7771, 0.4285], ["O", 0.5366, 0.3237, 0.1735], ["O", 0.3012, 0.4037, 0.9954], ["Al", 0.3478, 0.3966, 0.4597], ["Al", 0.0365, 0.1388, 0.617], ["O", 0.262, 0.5802, 0.8959], ["Al", 0.4346, 0.1706, 0.8139], ["Al", 0.4988, 0.7218, 0.7446], ["O", 0.3738, 0.7323, 0.0739], ["N", 0.2292, 0.7585, 0.2881], ["O", 0.5689, 0.9483, 0.3209], ["Al", 0.8808, 0.034, 0.7988], ["O", 0.2404, 0.9201, 0.696], ["Al", 0.5124, 0.0715, 0.5593], ["N", 0.9648, 0.496, 0.6777], ["O", 0.6364, 0.7504, 0.6714], ["N", 0.631, 0.9819, 0.5689], ["O", 0.7458, 0.1101, 0.8333], ["O", 0.3102, 0.2512, 0.8366], ["O", 0.4736, 0.7335, 0.3057], ["O", 0.412, 0.0462, 0.906], ["O", 0.9697, 0.377, 0.2621], ["Al", 0.9433, 0.6164, 0.5692], ["Al", 0.6711, 0.9212, 0.4313], ["Al", 0.2018, 0.7135, 0.8971], ["O", 0.2461, 0.0392, 0.3334], ["Al", 0.0051, 0.235, 0.2254], ["N", 0.7912, 0.5829, 0.5711], ["O", 0.6942, 0.2902, 0.9424], ["O", 0.6823, 0.249, 0.322], ["O", 0.7858, 0.9089, 0.7573], ["O", 0.4818, 0.1278, 0.2628], ["N", 0.8841, 0.6266, 0.2169], ["O", 0.4833, 0.2369, 0.9649], ["O", 0.7714, 0.4115, 0.127], ["Al", 0.7467, 0.5564, 0.1598], ["Al", 0.4945, 0.4574, 0.2241], ["O", 0.141, 0.0549, 0.9419], ["Sc", 0.2469, 0.4192, 0.817], ["Al", 0.5817, 0.3363, 0.0294], ["Al", 0.3624, 0.9385, 0.8047], ["Al", 0.6073, 0.6757, 0.3363], ["Sc", 0.384, 0.56, 0.0138]]}, "run_times": ["r²SCAN and HSE06 on the channel's crystal in our DFT code (4 atoms): 11 s on 16 vCPUs (Intel Xeon).", "melt, quench and vibrations of the glass with PET-MAD, 6 runs (130 atoms): 1,307 to 3,997 s each on 4 vCPUs (AMD EPYC, Intel Xeon).", "r²SCAN relaxation of the glass in our DFT code, 6 runs (130 atoms): 165 to 505 s each on 16 vCPUs (Intel Xeon).", "levels of the glass in our DFT code, once with HSE06 and twice with dielectric-dependent PBE0, 6 runs (130 atoms): 205 to 364 s each on 16 vCPUs (AMD EPYC, Intel Xeon).", "melt and quench of the insulator on the channel with PET-MAD, 10 runs (306 atoms): 1,041 to 4,025 s each on 16 vCPUs (AMD EPYC, Intel Xeon).", "r²SCAN relaxation of the stack in our DFT code, 10 runs (396 atoms): 287 to 646 s each on 16 vCPUs (AMD EPYC, Intel Xeon)."]}